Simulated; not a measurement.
{"formula": "CaPd3Ti4O12", "space_group": "Im-3", "property": "surface energy and band edges", "of": {"face": "(1 0 0)", "terminations": ["2 O, with 2 O at 0.20 Å and 4 Ti at 0.53 Å beneath it as cut", "CaPd3O4, with 2 O at 1.34 Å beneath it as cut"]}, "method": {"name": "r²SCAN on a slab", "program": "dft"}, "notes": ["The cut breaks 7.1 Ca–O (2.58 Å), 7.1 Pd–O (2.04 Å) and 7.1 Ti–O (1.98 Å) bonds per nm², besides 7.1 Pd–O (2.86 Å) contacts, for the two new faces together.", "The slab's two sides differ, so its energy and stress are their means, and any pair of numbers is in the order of the terminations.", "The slab is bare and stoichiometric. A learned potential (PET-OMat) chose its cut.", "The remaining notes are on the crystal's structure and ground state.", "The measured crystal that matches it was made under high pressure, and may be only metastable at normal pressure."], "caution": "Some of these results are doubtful; see the notes after them.", "values": {"mean_surface_energy_J_per_m2": null, "ionisation_energy_eV": null, "electron_affinity_eV": null}, "structure": {"cell": {"a": 7.494}, "sites": [["Ca", "2a", 0, 0, 0], ["Pd", "6b", 0, 0.5, 0.5], ["Ti", "8c", 0.25, 0.25, 0.25], ["O", "24g", 0, 0.179, 0.2947]], "relaxed_in": "r²SCAN", "starting_structure": "a measured one from the Crystallography Open Database", "slab": {"atoms": 100, "thickness_A": 18.7, "surface_cell": {"a": 7.49, "b": 7.49, "gamma": 90.0}}}, "ground_state": {"method": "r²SCAN", "program": "dft", "energy_above_hull_meV_per_atom": 80, "magnetic_order": "none"}, "notes_on_the_results": {"notes": ["As cut, the slab has an electric field inside, from a polar cut or from charge that passes between its sides, and it wasn't relaxed. Another termination of this face needn't have one. Such a field tilts a slab's levels, and makes its energy depend on its thickness. So its figures are unreliable, and none is given as a value.", "The remaining notes are on the crystal's structure and ground state.", "In our tests on compounds of Rh, Ir, Pd, Pt or Au with oxygen or a halogen, so narrow a gap in r²SCAN was typically 45 to 65% narrower than HSE06's, which may itself be too wide."], "on_the_method": {"known_error": "None applies, since it gives no value."}}, "run_times": {"this_property": ["The learned potential PET-OMat, first guess at the structure, which DFT may not use (20 atoms): 7 s on 4 vCPUs (Intel Xeon).", "The learned potential PET-OMat, screening and relaxations of candidate slabs, 5 runs: from 95 s (at most 128 atoms, 1 face) to 8.7 min (at most 128 atoms, 7 faces) on 16 vCPUs (AMD EPYC), summing to 22 min.", "r²SCAN single point, 22 runs: from 21 s (20 atoms, 165 k-points) to 29 min (160 atoms, 64 k-points, cell with vacuum) on 16 vCPUs, summing to 1.8 h.", "r²SCAN single point, 4 runs: from 33 s (20 atoms, 144 k-points) to 48 s (20 atoms, 240 k-points) on 4 vCPUs, summing to 2.7 min.", "r²SCAN relaxation in a fixed cell, 6 runs (cell with vacuum): from 36 s (40 atoms, 16 k-points, 6 steps) to 4.5 min (160 atoms, 9 k-points, 7 steps) on 16 vCPUs (AMD EPYC), summing to 13 min.", "r²SCAN single point with band energies, 3 runs (cell with vacuum): from 52 s (60 atoms, 25 k-points, bands at 13 k-points) to 4.8 min (160 atoms, 16 k-points, bands at 15 k-points) on 16 vCPUs (AMD EPYC), summing to 9.4 min.", "r²SCAN single point with band energies (20 atoms, 5×5×5 k-mesh, bands at 1 k-point): 9 s on 4 vCPUs (AMD EPYC).", "HSE06 single point with band energies (20 atoms, 5×5×5 k-mesh, bands at 2 k-points): 36 s on 16 vCPUs (AMD EPYC).", "HSE06 single point, 2 runs (9 k-points, cell with vacuum): 73 s (40 atoms) and 7.8 min (100 atoms) on 16 vCPUs.", "Together these used 42 vCPU-hours.", "These runs were for 6 cuts of its faces together."]}}